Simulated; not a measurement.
{"formula": "Sr5Si3", "space_group": "I4/mcm", "property": "optical response and colour of a metal", "method": {"name": "r²SCAN", "program": "dft", "known_error": "In our tests on 21 metals, its reflectance near 633 nm missed the measured one by 4 percentage points in the median, but by 19 to 28 in copper, TiN and AuAl₂, and in an earlier test by 38 in VN."}, "notes": ["The spectrum is that of independent particles, without local fields or spin–orbit coupling. The free electrons' damping isn't calculated, but taken as 0.1 eV. The transitions between bands are smeared by 0.1 eV, and their lifetimes, which would smooth peaks and dips, are left out.", "A reflectance is a flat surface's at normal incidence, and the colour is that of its mirror reflection in daylight. They and ε are means over polarisations. The film is free-standing and has that mean ε, and the sunlight is AM1.5G. The sphere is far smaller than the wavelength, and a value for a range is a mean over photon energy. The dip is the lowest clear local minimum from 390 to 750 nm, and its place is only rough."], "caution": "Some of these results are doubtful; see the notes after them.", "values": {"unscreened_plasma_energy_of_free_electrons_eV": null, "polarisation_of_plasmon_and_onset": "none, as they are those of the mean ε", "lowest_plasmon_eV": null, "interband_onset_eV": null, "reflectance_percent": {"450 nm": 48, "550 nm": 45, "633 nm": 41, "650 nm": 40}, "permittivity_at_633_nm": {"ε1": 14, "ε2": 12}, "dip_in_reflectance": {"wavelength_nm": 720, "reflectance_percent": 36}, "interband_ε2": {"0.5 eV": 5.2, "0.75 eV": 4.5, "1 eV": 5.6, "1.25 eV": 7.5, "1.5 eV": 12, "2 eV": 13, "3 eV": 11, "5 eV": 5.2}, "colour_CIELAB": {"L*": 73, "a*": -1, "b*": -4, "C*": 4}, "sunlight_absorbed_by_an_opaque_piece_percent": 60, "daylight_through_a_10_nm_film_percent": 27, "width_of_hyperbolic_range_eV": 0.0, "absorption_of_a_small_sphere_in_water_um2_per_um3": {"400 to 700 nm": 14, "700 to 1350 nm": 3.9}, "mean_interband_ε2_from_800_to_2500_nm": 6.8}, "structure": {"cell": {"a": 8.094, "c": 15.784}, "sites": [["Sr", "4c", 0, 0, 0], ["Sr", "16l", 0.1809, 0.6809, 0.1399], ["Si", "4a", 0, 0, 0.25], ["Si", "8h", 0.3927, 0.8927, 0]], "relaxed_in": "r²SCAN", "starting_structure": "a measured one from the Crystallography Open Database"}, "ground_state": {"method": "r²SCAN", "program": "dft", "energy_above_hull_meV_per_atom": 2, "magnetic_order": "none"}, "notes_on_the_results": {"notes": ["In this method it is a semimetal, whose few free carriers depend on how the Fermi level is smeared. Their plasma energy comes out about 1.4 eV (1.7 across c and 0.6 along c), which is too rough to count as a value, and the plasmon gets none either.", "Up to 8 eV, the mean ε₂ of the transitions between bands has a local peak of 17 at 2.3 eV. It is already over 1 at 0.3 eV, the lowest energy that is looked at, so no onset is given.", "At 633 nm, depending on the polarisation, it reflects 40% across c and 45% along c, a contrast of 5 points.", "The absorption of a small sphere of it in water has no strong, clear peak between 0.5 and 5 eV, but rises to 74 μm² per μm³ by 5 eV. The sphere's plasmon needs ε₁ near −3.5 and a small ε₂.", "From 4.19 eV to 4.31 eV, ε₁ is negative for one polarisation and positive for another, and that is the widest of several such stretches. But to count as hyperbolic it has to be larger in size than ε₂ in both, and no such range is 0.05 eV wide. Within that stretch it comes nearest at 4.27 eV, where ε is 0.27 + 5.4i across c and −0.22 + 4.3i along c."]}, "run_times": {"this_property": ["r²SCAN single point with independent-particle optics (16 atoms, 147 k-points, 188 empty bands): 32 min on 4 vCPUs (Intel Xeon 6975P-C)."]}}